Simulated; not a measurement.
{"material": "amorphous La₀.₉Y₀.₁O₁.₀₉N₀.₂₇ on 4H-SiC", "family": "amorphous insulators on GaN and silicon carbide", "design": {"channel": "4H-SiC", "host": "La", "guest": "Y", "share": 0.1, "nitrogen": 0.2}, "what": "one cell of amorphous La₀.₉Y₀.₁O₁.₀₉N₀.₂₇", "formula": "La35Y4N11O42", "method": "Quenched from the melt with the learned potential PET-MAD, which also gave the vibrations, and relaxed with its cell in r²SCAN (our DFT code). The gap with vibrations is from one snapshot, so its difference from the gap at rest is noisy. A gap is at Γ. It passes over one filled level for every 20 anions, and up to as many empty ones that are spread over fewer than ten atoms. The optical permittivity is from r²SCAN in VASP.", "check_against_measurements": {"summary": "Barriers for holes were compared with 18 photoemission values from three groups, mostly of simple oxides on GaN. A change of insulator within one group's values was 0.63 eV off, against 1.03 eV for predicting no change, but among the metal oxides alone it was hardly better than predicting no change. Barriers for electrons failed the same check (1.6 eV off, no better than no change), and oxynitrides, the interface's own dipole and the other properties are unchecked.", "properties": {"barrier for holes": {"bar": "missed, with an error in a change of 0.63 eV, where 0.5 was allowed and predicting no change gives 1.03", "least_change_taken_as_resolved": "0.65 eV"}}, "failed": {"barrier for electrons": "an error in a change of 1.63 eV, against a bar of 0.50 and 1.60 for predicting no change"}}, "known_limit": "Against 12 measured cases on GaN and SiC, ten of this method's conduction edges were within about 0.8 eV, as often high as low. MgO's was about 3 eV too low, and that of an oxide of Al and Ti 1.5 eV too high. So a change in the barrier for electrons between insulators was no better than predicting none.", "caveats": ["By our own rule, a cell is partly crystallised if its cations' strongest Bragg peak is over half a perfect crystal's. Glassy ones have 0.15 to 0.4 of it, and some lie between.", "The hybrid's gaps of these glasses can miss those of real films by about 2 eV either way. Silica's is 9.9 eV against a measured 8.9 (Afanas'ev and Stesmans, 2000), and MgO's barriers on GaN are 2.3 eV for holes and 0.1 for electrons, against a measured 1.2 and 2.8 (Supardan and colleagues, 2019)."], "quench_ps": 14.7, "partly_crystallised": false, "density_g_cm3": 5.847, "optical_permittivity_zz": 4.63, "gap_ev": {"r2scan": 2.228, "hse06": 2.978, "dielectric_dependent_pbe0": 3.456, "dielectric_dependent_pbe0_with_vibrations": 3.426}, "cations": {"La": {"anions_around": 5.743, "median_bond_angstrom": 2.454}, "Y": {"anions_around": 5.75, "median_bond_angstrom": 2.296}}, "largest_force_left_ev_angstrom": 0.064, "structure_from_learned_potential": {"lattice_angstrom": [[11.98, 0.0, 0.0], [0.0, 11.98, 0.0], [0.0, 0.0, 11.98]], "sites_fractional": [["O", 0.9289, 0.9307, 0.3709], ["Y", 0.792, 0.548, 0.1822], ["Y", 0.0033, 0.6111, 0.0036], ["La", 0.5937, 0.3361, 0.9443], ["O", 0.6022, 0.1936, 0.0976], ["La", 0.179, 0.0982, 0.0396], ["La", 0.82, 0.3981, 0.439], ["La", 0.776, 0.174, 0.7008], ["N", 0.064, 0.9176, 0.6985], ["O", 0.7778, 0.2507, 0.9057], ["O", 0.9568, 0.7443, 0.8661], ["N", 0.5787, 0.0729, 0.654], ["O", 0.9142, 0.1071, 0.5733], ["La", 0.286, 0.0901, 0.3361], ["La", 0.6566, 0.9079, 0.7665], ["O", 0.6808, 0.4215, 0.2827], ["O", 0.8165, 0.5962, 0.9927], ["O", 0.1792, 0.3421, 0.6762], ["N", 0.6396, 0.6548, 0.1333], ["La", 0.7419, 0.0832, 0.0053], ["La", 0.9789, 0.9446, 0.8756], ["O", 0.9221, 0.7133, 0.1458], ["O", 0.663, 0.744, 0.8747], ["La", 0.3358, 0.3323, 0.1607], ["O", 0.4168, 0.6322, 0.327], ["N", 0.4067, 0.7856, 0.0666], ["O", 0.4193, 0.4309, 0.0044], ["La", 0.7668, 0.7829, 0.041], ["O", 0.6769, 0.8175, 0.3693], ["O", 0.8024, 0.5144, 0.624], ["La", 0.5163, 0.4833, 0.3823], ["O", 0.5714, 0.6138, 0.5352], ["O", 0.343, 0.1304, 0.1492], ["O", 0.9441, 0.2869, 0.726], ["O", 0.1477, 0.7386, 0.2891], ["La", 0.0956, 0.1538, 0.6809], ["La", 0.5897, 0.4663, 0.6718], ["O", 0.869, 0.9623, 0.1072], ["O", 0.8832, 0.2633, 0.3075], ["O", 0.1769, 0.5863, 0.5693], ["La", 0.0852, 0.7251, 0.7081], ["La", 0.4394, 0.1085, 0.7987], ["N", 0.3959, 0.9536, 0.4383], ["O", 0.1614, 0.2417, 0.3593], ["La", 0.6305, 0.2326, 0.2805], ["La", 0.0495, 0.3629, 0.2287], ["La", 0.7586, 0.6846, 0.4978], ["O", 0.414, 0.5667, 0.7637], ["O", 0.9622, 0.7298, 0.555], ["La", 0.0394, 0.8688, 0.1949], ["La", 0.7993, 0.6048, 0.8109], ["La", 0.9618, 0.318, 0.9249], ["O", 0.6405, 0.9179, 0.1414], ["La", 0.3233, 0.4117, 0.8118], ["La", 0.2706, 0.6389, 0.1878], ["La", 0.531, 0.7669, 0.2422], ["O", 0.1201, 0.0464, 0.2272], ["N", 0.4406, 0.2846, 0.352], ["La", 0.2303, 0.3923, 0.4573], ["O", 0.9489, 0.4502, 0.0923], ["La", 0.0421, 0.6258, 0.4055], ["La", 0.5278, 0.6234, 0.9627], ["Y", 0.9273, 0.9197, 0.5633], ["La", 0.9973, 0.1213, 0.3803], ["La", 0.4674, 0.9897, 0.0737], ["La", 0.5859, 0.958, 0.4891], ["La", 0.016, 0.4485, 0.656], ["O", 0.1834, 0.6517, 0.007], ["N", 0.4801, 0.3048, 0.7749], ["O", 0.7529, 0.8617, 0.5994], ["La", 0.2691, 0.8107, 0.9294], ["O", 0.025, 0.4244, 0.4593], ["N", 0.2187, 0.4634, 0.2681], ["La", 0.4721, 0.2338, 0.5549], ["N", 0.8006, 0.0174, 0.8226], ["N", 0.8551, 0.5749, 0.3616], ["O", 0.9967, 0.5004, 0.8443], ["O", 0.1197, 0.9068, 0.0155], ["La", 0.2653, 0.9428, 0.588], ["O", 0.6846, 0.068, 0.3637], ["O", 0.3019, 0.1164, 0.6637], ["O", 0.2792, 0.7759, 0.7094], ["O", 0.1547, 0.292, 0.0754], ["Y", 0.7704, 0.9408, 0.275], ["O", 0.1389, 0.0457, 0.4924], ["O", 0.3281, 0.0049, 0.9323], ["La", 0.3676, 0.6424, 0.5933], ["O", 0.5756, 0.0205, 0.9171], ["O", 0.6439, 0.3219, 0.533], ["N", 0.6407, 0.4963, 0.8558], ["O", 0.4057, 0.4397, 0.5521], ["O", 0.059, 0.1393, 0.8802]]}, "structure_after_r2scan": {"lattice_angstrom": [[11.66, 0.25, 0.472], [0.25, 12.566, -0.13], [0.472, -0.13, 11.739]], "sites_fractional": [["O", 0.9317, 0.9318, 0.3615], ["Y", 0.7812, 0.5596, 0.195], ["Y", 0.0038, 0.608, 0.0058], ["La", 0.5917, 0.3483, 0.9469], ["O", 0.5875, 0.2346, 0.1142], ["La", 0.1832, 0.087, 0.0387], ["La", 0.823, 0.4091, 0.4436], ["La", 0.7652, 0.1847, 0.6951], ["N", 0.0625, 0.9185, 0.6825], ["O", 0.7752, 0.247, 0.9113], ["O", 0.957, 0.7413, 0.8769], ["N", 0.5765, 0.0859, 0.6706], ["O", 0.9072, 0.1066, 0.5673], ["La", 0.3031, 0.0879, 0.3364], ["La", 0.653, 0.9201, 0.7732], ["O", 0.6955, 0.4191, 0.2959], ["O", 0.7848, 0.6146, 0.0115], ["O", 0.1775, 0.325, 0.6341], ["N", 0.588, 0.6159, 0.2009], ["La", 0.7313, 0.0913, 0.0118], ["La", 0.9903, 0.9625, 0.8711], ["O", 0.9116, 0.7315, 0.1422], ["O", 0.6703, 0.7508, 0.8647], ["La", 0.3527, 0.304, 0.1524], ["O", 0.3788, 0.6497, 0.3707], ["N", 0.4028, 0.767, 0.0622], ["O", 0.4192, 0.459, 0.0289], ["La", 0.7918, 0.8027, 0.0126], ["O", 0.6661, 0.825, 0.3739], ["O", 0.7949, 0.5284, 0.6204], ["La", 0.5153, 0.5049, 0.3522], ["O", 0.572, 0.6067, 0.5178], ["O", 0.3506, 0.1111, 0.1324], ["O", 0.9418, 0.2933, 0.7236], ["O", 0.1396, 0.7048, 0.2535], ["La", 0.0959, 0.1592, 0.6668], ["La", 0.5832, 0.4772, 0.6714], ["O", 0.873, 0.9693, 0.0939], ["O", 0.9015, 0.2672, 0.3075], ["O", 0.1593, 0.5846, 0.5777], ["La", 0.0731, 0.7336, 0.7], ["La", 0.4279, 0.1205, 0.8187], ["N", 0.4094, 0.939, 0.4246], ["O", 0.1681, 0.2367, 0.3285], ["La", 0.6369, 0.2375, 0.2946], ["La", 0.0594, 0.3666, 0.2233], ["La", 0.7498, 0.6957, 0.4994], ["O", 0.4046, 0.5737, 0.7672], ["O", 0.9545, 0.741, 0.5478], ["La", 0.054, 0.8586, 0.1902], ["La", 0.8035, 0.5978, 0.8096], ["La", 0.9548, 0.3171, 0.9217], ["O", 0.6404, 0.8946, 0.1366], ["La", 0.3131, 0.453, 0.8667], ["La", 0.2945, 0.6115, 0.1683], ["La", 0.5008, 0.7782, 0.2888], ["O", 0.13, 0.0298, 0.2204], ["N", 0.4345, 0.2477, 0.3754], ["La", 0.2472, 0.3746, 0.4411], ["O", 0.9464, 0.4617, 0.0968], ["La", 0.0458, 0.6201, 0.4036], ["La", 0.5603, 0.6294, 0.9991], ["Y", 0.9216, 0.9248, 0.5561], ["La", 0.0003, 0.1181, 0.3679], ["La", 0.4606, 0.9514, 0.0708], ["La", 0.5911, 0.9841, 0.4892], ["La", 0.0282, 0.4457, 0.6505], ["O", 0.1939, 0.6177, 0.9864], ["N", 0.4587, 0.3181, 0.8036], ["O", 0.741, 0.8812, 0.5903], ["La", 0.2783, 0.7888, 0.9146], ["O", 0.0308, 0.4294, 0.4457], ["N", 0.2494, 0.4473, 0.2555], ["La", 0.4595, 0.2537, 0.5835], ["N", 0.8007, 0.0084, 0.8341], ["N", 0.8553, 0.5825, 0.3661], ["O", 0.9941, 0.4966, 0.8487], ["O", 0.1252, 0.8953, 0.0039], ["La", 0.2692, 0.9416, 0.5924], ["O", 0.696, 0.066, 0.3375], ["O", 0.3007, 0.1074, 0.6765], ["O", 0.2741, 0.7767, 0.6954], ["O", 0.1747, 0.2824, 0.0614], ["Y", 0.775, 0.9246, 0.2622], ["O", 0.1535, 0.0601, 0.4866], ["O", 0.3369, 0.974, 0.9199], ["La", 0.3574, 0.6323, 0.5801], ["O", 0.5687, 0.036, 0.9334], ["O", 0.6592, 0.3108, 0.5657], ["N", 0.6495, 0.4975, 0.8543], ["O", 0.4116, 0.4409, 0.5424], ["O", 0.0544, 0.1428, 0.8818]]}, "run_times": ["r²SCAN and HSE06 on the channel's crystal in our DFT code (8 atoms): 8 s on 16 vCPUs (Intel Xeon).", "melt, quench and vibrations of the glass with PET-MAD, 6 runs (92 atoms): 2,166 to 2,359 s each on 4 vCPUs (AMD EPYC).", "r²SCAN relaxation of the glass in our DFT code, 6 runs (92 atoms): 174 to 456 s each on 16 vCPUs (AMD EPYC).", "levels of the glass in our DFT code, once with HSE06 and twice with dielectric-dependent PBE0, 6 runs (92 atoms): 299 to 499 s each on 16 vCPUs (AMD EPYC, Intel Xeon).", "melt and quench of the insulator on the channel with PET-MAD, 10 runs (271 atoms): 643 to 1,939 s each on 16 vCPUs (AMD EPYC, Intel Xeon).", "r²SCAN relaxation of the stack in our DFT code, 10 runs (367 atoms): 339 to 830 s each on 16 vCPUs (AMD EPYC, Intel Xeon)."]}